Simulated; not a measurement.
{"material": "amorphous Mg₀.₅Sr₀.₅O₀.₆₁N₀.₂₆ on GaN", "family": "amorphous insulators on GaN and silicon carbide", "design": {"channel": "GaN", "host": "Mg", "guest": "Sr", "share": 0.5, "nitrogen": 0.3}, "what": "one cell of amorphous Mg₀.₅Sr₀.₅O₀.₆₁N₀.₂₆", "formula": "Mg31Sr31N16O38", "method": "Quenched from the melt with the learned potential PET-MAD, which also gave the vibrations, and relaxed with its cell in r²SCAN (our DFT code). The gap with vibrations is from one snapshot, so its difference from the gap at rest is noisy. A gap is at Γ. It passes over one filled level for every 20 anions, and up to as many empty ones that are spread over fewer than ten atoms. The optical permittivity is from r²SCAN in VASP.", "check_against_measurements": {"summary": "Barriers for holes were compared with 18 photoemission values from three groups, mostly of simple oxides on GaN. A change of insulator within one group's values was 0.63 eV off, against 1.03 eV for predicting no change, but among the metal oxides alone it was hardly better than predicting no change. Barriers for electrons failed the same check (1.6 eV off, no better than no change), and oxynitrides, the interface's own dipole and the other properties are unchecked.", "properties": {"barrier for holes": {"bar": "missed, with an error in a change of 0.63 eV, where 0.5 was allowed and predicting no change gives 1.03", "least_change_taken_as_resolved": "0.65 eV"}}, "failed": {"barrier for electrons": "an error in a change of 1.63 eV, against a bar of 0.50 and 1.60 for predicting no change"}}, "caveats": ["By our own rule, a cell is partly crystallised if its cations' strongest Bragg peak is over half a perfect crystal's. Glassy ones have 0.15 to 0.4 of it, and some lie between.", "The hybrid's gaps of these glasses can miss those of real films by about 2 eV either way. Silica's is 9.9 eV against a measured 8.9 (Afanas'ev and Stesmans, 2000), and MgO's barriers on GaN are 2.3 eV for holes and 0.1 for electrons, against a measured 1.2 and 2.8 (Supardan and colleagues, 2019)."], "caution": "Some of these results are doubtful; see the notes after them.", "quench_ps": 13.8, "partly_crystallised": false, "density_g_cm3": 3.615, "optical_permittivity_zz": 4.189, "gap_ev": {"r2scan": 0.998, "hse06": 1.652, "dielectric_dependent_pbe0": 2.272, "dielectric_dependent_pbe0_with_vibrations": 2.106}, "cations": {"Mg": {"anions_around": 3.935, "median_bond_angstrom": 2.042}, "Sr": {"anions_around": 4.806, "median_bond_angstrom": 2.537}}, "largest_force_left_ev_angstrom": 0.037, "structure_from_learned_potential": {"lattice_angstrom": [[12.558, 0.0, 0.0], [0.0, 12.558, 0.0], [0.0, 0.0, 12.558]], "sites_fractional": [["O", 0.0713, 0.0299, 0.9985], ["N", 0.3887, 0.2718, 0.292], ["Sr", 0.385, 0.1859, 0.8534], ["Sr", 0.8165, 0.6534, 0.1674], ["Mg", 0.2284, 0.3771, 0.9425], ["O", 0.2228, 0.3457, 0.0968], ["N", 0.0176, 0.0124, 0.257], ["Mg", 0.1188, 0.7551, 0.5358], ["Sr", 0.0418, 0.1032, 0.8384], ["Mg", 0.5867, 0.2834, 0.5338], ["O", 0.3422, 0.4908, 0.4038], ["Mg", 0.7211, 0.4427, 0.5012], ["Mg", 0.8476, 0.8936, 0.8019], ["O", 0.1939, 0.593, 0.2062], ["Mg", 0.9449, 0.3016, 0.9263], ["O", 0.8276, 0.0416, 0.4767], ["Mg", 0.1764, 0.0139, 0.2997], ["Sr", 0.1787, 0.665, 0.0314], ["Mg", 0.3258, 0.2323, 0.1432], ["Mg", 0.8751, 0.3986, 0.2989], ["O", 0.3802, 0.7377, 0.3344], ["Sr", 0.1093, 0.2971, 0.683], ["O", 0.5808, 0.1296, 0.5509], ["Sr", 0.9617, 0.9046, 0.0806], ["Mg", 0.8122, 0.3908, 0.0583], ["Mg", 0.4388, 0.3685, 0.4099], ["O", 0.2036, 0.6351, 0.5943], ["N", 0.0255, 0.334, 0.3115], ["O", 0.5324, 0.437, 0.1328], ["O", 0.6651, 0.2279, 0.0539], ["O", 0.993, 0.7204, 0.0653], ["Mg", 0.7049, 0.7266, 0.3983], ["O", 0.0031, 0.2139, 0.5466], ["Sr", 0.3858, 0.1289, 0.5734], ["Sr", 0.3133, 0.4762, 0.596], ["N", 0.5701, 0.1039, 0.8397], ["Sr", 0.8929, 0.6596, 0.9209], ["Mg", 0.5179, 0.3386, 0.0079], ["N", 0.4462, 0.9379, 0.6766], ["O", 0.4311, 0.209, 0.0336], ["O", 0.0003, 0.6375, 0.5255], ["N", 0.7856, 0.4667, 0.1921], ["O", 0.7615, 0.6563, 0.5404], ["O", 0.3305, 0.8905, 0.878], ["Sr", 0.0546, 0.4397, 0.1358], ["Mg", 0.4839, 0.9413, 0.8415], ["Sr", 0.2453, 0.9706, 0.0422], ["Sr", 0.2079, 0.2723, 0.3772], ["Sr", 0.3557, 0.8665, 0.4782], ["O", 0.2978, 0.8027, 0.1133], ["N", 0.5985, 0.4052, 0.3965], ["Sr", 0.8095, 0.4296, 0.7684], ["Sr", 0.1107, 0.0383, 0.5625], ["Mg", 0.8775, 0.5993, 0.4418], ["Sr", 0.644, 0.008, 0.4192], ["O", 0.5319, 0.8771, 0.9864], ["Sr", 0.6125, 0.7966, 0.6318], ["N", 0.7279, 0.9499, 0.6987], ["Sr", 0.5849, 0.5707, 0.9995], ["N", 0.6958, 0.3517, 0.6308], ["Sr", 0.1631, 0.5685, 0.3932], ["Mg", 0.6739, 0.2442, 0.8913], ["Mg", 0.3815, 0.1005, 0.2996], ["O", 0.532, 0.046, 0.2576], ["Mg", 0.5842, 0.0389, 0.6793], ["O", 0.431, 0.3211, 0.5684], ["O", 0.9277, 0.2762, 0.0792], ["N", 0.8314, 0.2022, 0.8497], ["N", 0.2599, 0.0935, 0.188], ["N", 0.2699, 0.0514, 0.4339], ["O", 0.2274, 0.1052, 0.7186], ["O", 0.1828, 0.8604, 0.6584], ["Sr", 0.5156, 0.8198, 0.2431], ["O", 0.6229, 0.6485, 0.2764], ["Mg", 0.035, 0.8555, 0.7047], ["Mg", 0.0759, 0.5404, 0.6175], ["Mg", 0.6387, 0.4915, 0.2534], ["Mg", 0.2516, 0.7409, 0.2539], ["N", 0.1964, 0.5321, 0.8771], ["O", 0.9602, 0.9872, 0.72], ["Mg", 0.3994, 0.7908, 0.9911], ["Sr", 0.8237, 0.1255, 0.05], ["O", 0.994, 0.4513, 0.7103], ["Mg", 0.9994, 0.3599, 0.4734], ["O", 0.0979, 0.3009, 0.8795], ["Mg", 0.2909, 0.954, 0.7341], ["O", 0.1589, 0.7798, 0.3852], ["O", 0.4208, 0.5686, 0.7261], ["O", 0.9227, 0.7606, 0.7575], ["Mg", 0.359, 0.529, 0.8686], ["Sr", 0.9762, 0.8479, 0.3615], ["O", 0.408, 0.6418, 0.9622], ["Mg", 0.7302, 0.0496, 0.8378], ["O", 0.6271, 0.3968, 0.9], ["N", 0.5815, 0.8219, 0.4425], ["Sr", 0.5493, 0.0671, 0.0582], ["O", 0.8674, 0.4461, 0.4474], ["Sr", 0.9291, 0.1456, 0.3627], ["Sr", 0.811, 0.1858, 0.631], ["Sr", 0.0852, 0.1742, 0.1318], ["Mg", 0.8585, 0.9533, 0.5956], ["Sr", 0.2882, 0.709, 0.7497], ["Sr", 0.5309, 0.4093, 0.7332], ["Sr", 0.5801, 0.263, 0.2377], ["Mg", 0.8916, 0.7185, 0.6089], ["Mg", 0.0516, 0.4691, 0.8535], ["Mg", 0.6835, 0.8411, 0.9776], ["O", 0.137, 0.4152, 0.533], ["O", 0.9773, 0.8491, 0.5554], ["O", 0.386, 0.3746, 0.8877], ["Sr", 0.3508, 0.471, 0.1985], ["O", 0.7218, 0.6973, 0.0009], ["N", 0.7993, 0.9471, 0.9516], ["N", 0.9127, 0.4627, 0.9426], ["O", 0.8493, 0.7128, 0.3404], ["Sr", 0.4926, 0.6163, 0.419]]}, "structure_after_r2scan": {"lattice_angstrom": [[12.272, -0.05, -0.025], [-0.05, 12.678, 0.02], [-0.025, 0.02, 12.702]], "sites_fractional": [["O", 0.0673, 0.0351, 0.0018], ["N", 0.3876, 0.274, 0.289], ["Sr", 0.3777, 0.1849, 0.8563], ["Sr", 0.8201, 0.6542, 0.1676], ["Mg", 0.2284, 0.3785, 0.944], ["O", 0.2212, 0.3442, 0.0958], ["N", 0.0128, 0.0151, 0.2561], ["Mg", 0.1173, 0.753, 0.5356], ["Sr", 0.039, 0.1036, 0.8391], ["Mg", 0.5882, 0.2837, 0.5319], ["O", 0.3443, 0.4893, 0.4014], ["Mg", 0.7218, 0.4464, 0.504], ["Mg", 0.8455, 0.8909, 0.8034], ["O", 0.1925, 0.5925, 0.2074], ["Mg", 0.9455, 0.302, 0.9256], ["O", 0.8332, 0.0408, 0.4809], ["Mg", 0.1756, 0.0174, 0.2995], ["Sr", 0.1807, 0.6622, 0.0321], ["Mg", 0.3255, 0.2307, 0.1431], ["Mg", 0.8722, 0.399, 0.3022], ["O", 0.3776, 0.7364, 0.3354], ["Sr", 0.114, 0.2981, 0.6831], ["O", 0.5859, 0.131, 0.5552], ["Sr", 0.9594, 0.9054, 0.0824], ["Mg", 0.8064, 0.3866, 0.0573], ["Mg", 0.4416, 0.3676, 0.4061], ["O", 0.2096, 0.636, 0.5923], ["N", 0.0236, 0.3301, 0.3138], ["O", 0.5328, 0.4375, 0.1303], ["O", 0.6694, 0.2316, 0.0524], ["O", 0.9954, 0.724, 0.0648], ["Mg", 0.7043, 0.7277, 0.398], ["O", 0.0042, 0.2159, 0.548], ["Sr", 0.3846, 0.1271, 0.5755], ["Sr", 0.3188, 0.478, 0.5909], ["N", 0.5679, 0.1044, 0.8399], ["Sr", 0.8956, 0.6577, 0.922], ["Mg", 0.5184, 0.3383, 0.0067], ["N", 0.4466, 0.9353, 0.6775], ["O", 0.4303, 0.2094, 0.0325], ["O", 0.9993, 0.6372, 0.5286], ["N", 0.791, 0.4677, 0.1895], ["O", 0.7557, 0.6504, 0.5358], ["O", 0.3273, 0.8921, 0.8784], ["Sr", 0.0475, 0.436, 0.1363], ["Mg", 0.4843, 0.9447, 0.8426], ["Sr", 0.2421, 0.967, 0.0446], ["Sr", 0.209, 0.2731, 0.385], ["Sr", 0.3496, 0.8659, 0.4761], ["O", 0.3012, 0.8003, 0.1141], ["N", 0.6049, 0.4009, 0.3936], ["Sr", 0.8092, 0.4312, 0.7692], ["Sr", 0.1046, 0.0384, 0.5649], ["Mg", 0.8776, 0.6008, 0.4399], ["Sr", 0.6445, 0.0112, 0.4216], ["O", 0.5316, 0.8828, 0.9876], ["Sr", 0.6043, 0.8009, 0.6309], ["N", 0.7249, 0.9481, 0.7019], ["Sr", 0.5871, 0.5683, 0.9979], ["N", 0.6966, 0.3532, 0.6304], ["Sr", 0.1641, 0.5695, 0.3928], ["Mg", 0.6756, 0.2418, 0.8915], ["Mg", 0.3834, 0.1047, 0.3004], ["O", 0.5395, 0.058, 0.2595], ["Mg", 0.584, 0.0386, 0.6809], ["O", 0.428, 0.3181, 0.5625], ["O", 0.9287, 0.2759, 0.0761], ["N", 0.834, 0.1981, 0.8487], ["N", 0.2634, 0.0889, 0.1862], ["N", 0.2675, 0.0533, 0.4348], ["O", 0.2274, 0.1031, 0.7178], ["O", 0.1832, 0.8571, 0.6559], ["Sr", 0.5139, 0.8187, 0.2438], ["O", 0.6222, 0.6477, 0.2766], ["Mg", 0.0336, 0.8513, 0.704], ["Mg", 0.0775, 0.54, 0.6168], ["Mg", 0.6412, 0.4915, 0.2528], ["Mg", 0.2479, 0.7406, 0.2528], ["N", 0.1973, 0.5339, 0.8804], ["O", 0.9625, 0.9827, 0.722], ["Mg", 0.4004, 0.7923, 0.9892], ["Sr", 0.8279, 0.1232, 0.0476], ["O", 0.9969, 0.451, 0.7104], ["Mg", 0.9984, 0.3599, 0.4748], ["O", 0.1008, 0.3004, 0.8759], ["Mg", 0.2887, 0.9521, 0.7338], ["O", 0.1565, 0.7811, 0.386], ["O", 0.4269, 0.5649, 0.7247], ["O", 0.9175, 0.7567, 0.757], ["Mg", 0.3613, 0.5291, 0.8662], ["Sr", 0.9719, 0.855, 0.3661], ["O", 0.4129, 0.6463, 0.9536], ["Mg", 0.7315, 0.0498, 0.8374], ["O", 0.6305, 0.3942, 0.8987], ["N", 0.5811, 0.8255, 0.4401], ["Sr", 0.5485, 0.069, 0.0609], ["O", 0.8693, 0.4496, 0.4468], ["Sr", 0.9277, 0.1488, 0.3635], ["Sr", 0.8085, 0.1875, 0.6324], ["Sr", 0.0854, 0.175, 0.1347], ["Mg", 0.8551, 0.9521, 0.5999], ["Sr", 0.2949, 0.7088, 0.7483], ["Sr", 0.5301, 0.4012, 0.734], ["Sr", 0.5823, 0.2646, 0.2353], ["Mg", 0.8865, 0.7151, 0.6088], ["Mg", 0.052, 0.469, 0.8527], ["Mg", 0.6832, 0.8417, 0.9772], ["O", 0.1382, 0.4177, 0.5328], ["O", 0.9717, 0.8462, 0.5578], ["O", 0.3869, 0.3745, 0.8875], ["Sr", 0.348, 0.4659, 0.1993], ["O", 0.7229, 0.6995, 0.0023], ["N", 0.8002, 0.9476, 0.9507], ["N", 0.9119, 0.4613, 0.9424], ["O", 0.8507, 0.7142, 0.3395], ["Sr", 0.4922, 0.6186, 0.418]]}, "notes_on_the_results": {"known_limit": "Against 12 measured cases on GaN and SiC, ten of this method's conduction edges were within about 0.8 eV, as often high as low. MgO's was about 3 eV too low, and that of an oxide of Al and Ti 1.5 eV too high. So a change in the barrier for electrons between insulators was no better than predicting none. "}, "run_times": ["r²SCAN and HSE06 on the channel's crystal in our DFT code (4 atoms): 11 s on 16 vCPUs (Intel Xeon).", "melt, quench and vibrations of the glass with PET-MAD, 6 runs (116 atoms): 2,055 to 2,595 s each on 4 vCPUs (AMD EPYC).", "r²SCAN relaxation of the glass in our DFT code, 6 runs (116 atoms): 196 to 505 s each on 16 vCPUs (AMD EPYC, Intel Xeon).", "levels of the glass in our DFT code, once with HSE06 and twice with dielectric-dependent PBE0, 5 runs (116 atoms): 352 to 1,604 s each on 16 vCPUs (AMD EPYC, Intel Xeon).", "melt and quench of the insulator on the channel with PET-MAD, 10 runs (303 atoms): 872 to 2,038 s each on 16 vCPUs (AMD EPYC, Intel Xeon).", "r²SCAN relaxation of the stack in our DFT code, 10 runs (393 atoms): 488 to 1,512 s each on 16 vCPUs (AMD EPYC, Intel Xeon)."]}